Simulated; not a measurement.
{"formula": "TiNb4In", "space_group": "Cmmm", "property": "magnetic ground state among collinear orders", "method": {"name": "r²SCAN", "program": "dft", "known_error": "On metals with no moment on V to Ni or in an f shell in our tests, it told rightly whether a magnet has a net moment or is an antiferromagnet in 4 of 7, gave moments to 7 of 18 that have no magnetic order, and made weak magnets' moments several times too large. Its competing phases and elements may have used one too. Put on one zero, their energies agreed within 0.13 meV per atom in nine of ten, but about one magnetic run in fifty ended in another state."}, "notes": ["The moments are spins alone, and a site's is that within a sphere whose radius is about 0.4 of its atom's shortest bond.", "A label such as Nb1 counts that element's sites, in the structure's order."], "caution": "Some of these results are doubtful; see the notes after them.", "structure": {"cell": {"a": 4.612, "b": 13.853, "c": 3.426}, "sites": [["Ti", "2a", 0, 0, 0], ["Nb", "4i", 0, 0.3239, 0], ["Nb", "4j", 0, 0.162, 0.5], ["In", "2c", 0.5, 0, 0.5]], "relaxed_in": "r²SCAN", "starting_structure": "a calculated one from the Alexandria database"}, "values": {"magnetic_order": "antiferromagnetic", "kind_of_order_is_decided_in_this_method": false, "net_moment_μB_per_formula_unit": 0.0, "site_moments_μB": {"Ti": [0.31, -0.31], "Nb1": [0.04, -0.04]}, "list_of_orders": [{"order": "spins opposed in half of the Ti–Ti pairs at 3.43 Å and all at 4.61 Å", "energy_meV_per_magnetic_atom": -2.7}, {"order": "the ground state's order (spins opposed in all of the Ti–Ti pairs at 3.43 Å and all at 4.61 Å)", "energy_meV_per_magnetic_atom": -1.6}, {"order": "spins opposed in none of the Ti–Ti pairs at 3.43 Å and all at 4.61 Å", "energy_meV_per_magnetic_atom": -1.3}, {"order": "no moments", "energy_meV_per_magnetic_atom": 0}]}, "ground_state": {"method": "r²SCAN", "program": "dft", "energy_above_hull_meV_per_atom": 1}, "notes_on_the_results": {"notes": ["By their coarse meshes of k-points, the list's energies can be several meV off.", "The magnetic order is undecided, since the lowest states are too close to rank with confidence. The values are for one of them. Spins are opposed in all of the Ti–Ti pairs at 3.43 Å and in all at 4.61 Å. The spins form alternating (111) layers, 2.7 Å apart. Only some starts reach its moments, and DFT often gives such a metal moments that the real one lacks, so this one's may not be real.", "This is the lowest state found from nine collinear starts. The list's distances and energies, per Ti, are from rougher runs with fewer k-points, on the structure relaxed from parallel spins. With the two compared states relaxed and with the full k-points, this state lies 2.0 meV per Ti below the state without moments. The order that is lowest in the list ends 0.4 meV per Ti above this one."]}}